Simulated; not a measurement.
{"formula": "ErAu", "space_group": "Pm-3m", "property": "surface energy and work function", "of": {"face": "(1 1 0)", "termination": "ErAu, with ErAu at 2.50 Å beneath it as cut"}, "method": {"name": "r²SCAN on a slab", "program": "our DFT code", "known_error": "In our r²SCAN tests, work functions were 0.2 eV too low on average and up to 0.7 (37 faces of 16 crystals), and five elements' mean surface energies within 21% of measurement; compounds' are untested."}, "notes": ["The surface stress is rough: in our test on one face of a metal, it went from 0.8 to 1.9 N/m with the mesh and the thickness.", "The cut breaks 22.6 Er–Au (3.06 Å), 11.3 Au–Au (3.54 Å) and 11.3 Er–Er (3.54 Å) bonds per nm², for the two new faces together.", "The slab is bare and stoichiometric. A learned potential (PET-OMat) chose its cut and starting positions, from which r²SCAN relaxed it. A reconstruction may have been missed, and no other thickness was tried.", "The values leave out spin–orbit coupling.", "The remaining notes are on the crystal's structure and ground state.", "A real form can lie above another if it is made at high pressure or temperature. DFT can also misrank two forms, as r²SCAN puts rutile above anatase, and hcp Co above bcc.", "Er is calculated as trivalent, with its 4f electrons held in the core, so their moment and levels are left out. Its PAW file is pslibrary's, regenerated with an added f projector that was set by agreement with VASP.", "The ground state's values with spin–orbit coupling are our DFT code's without it, plus the changes that VASP finds in r²SCAN, since our DFT code can't add it with our PAW files that hold 4f electrons in the core."], "values": {"surface_energy_J_per_m2": 1.13, "work_function_eV": 3.45, "tensile_surface_stress_averaged_over_directions_N_per_m": 1.7, "outer_atoms_move_out_from_slab_middle_A": {"Au": -0.21, "Er": 0.04}}, "structure": {"cell": {"a": 3.537}, "sites": [["Er", "1a", 0, 0, 0], ["Au", "1b", 0.5, 0.5, 0.5]], "relaxed_in": "r²SCAN", "starting_structure": "a measured one from the Crystallography Open Database", "slab": {"atoms": 12, "thickness_A": 15.0, "surface_cell": {"a": 3.54, "b": 5.0, "gamma": 90.0}}}, "ground_state": {"method": "r²SCAN", "program": "our DFT code", "energy_above_hull_meV_per_atom": 32, "magnetic_order_without_4f_moments": "none"}, "notes_on_the_results": {"notes": ["The remaining notes are on the crystal's structure and ground state.", "The crystal lies 32 meV per atom above another structure of this formula, one from the Materials Project in space group Cmcm."]}, "run_times": {"this_property": ["The learned potential PET-OMat, first guess at the structure, which DFT may not use (2 atoms): 8 s on 4 vCPUs (Intel Xeon).", "The learned potential PET-OMat, screening and relaxations of candidate slabs, 3 runs (at most 112 atoms): from 17 s (1 face) to 42 s (7 faces) on 16 vCPUs, summing to 79 s.", "Our DFT code, r²SCAN relaxation in a fixed cell, 4 runs (cell with vacuum): from 18 s (16 atoms, 64 k-points, 4 steps) to 65 s (32 atoms, 40 k-points, 6 steps) on 16 vCPUs (AMD EPYC), summing to 2.2 min.", "Our DFT code, r²SCAN relaxation in a fixed cell (8 atoms, 121 k-points, cell with vacuum, 4 steps): 27 s on 4 vCPUs (AMD EPYC).", "Our DFT code, r²SCAN single point, 3 runs (cell with vacuum): from 13 s (16 atoms, 121 k-points) to 51 s (32 atoms, 77 k-points) on 16 vCPUs (AMD EPYC), summing to 84 s.", "Our DFT code, r²SCAN single point, 7 runs: from 12 s (2 atoms, 4,864 k-points) to 58 s (4 atoms, 2,464 k-points) on 4 vCPUs (AMD EPYC), summing to 3.5 min.", "Together these used 95 vCPU-minutes.", "These runs were for 5 cuts of its faces together."]}}